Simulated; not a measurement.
{"formula": "KUO3", "space_group": "Pm-3m", "property": "phonon spectrum", "method": {"name": "harmonic phonons by finite displacements in r²SCAN+U", "program": "The DFT code for the forces and phonopy 4.13 for the interpolation, with our own scripts for the force constants and sums", "known_error": "In our tests of r²SCAN on magnetic insulators, mostly with a U, the highest optical frequency at Γ, without any longitudinal shift, was typically 1% from the measured one and at worst 35% (17 crystals), and the entropy, which lacks the spins' part, up to 22% too low (4)."}, "notes": ["The force constants are from frozen waves at 5 distinct wavevectors, on a superlattice that is at least 12 Å across.", "The LO–TO splitting is from Born charges and ε∞ found by perturbation theory with PBEsol+U, on the crystal as relaxed in PBEsol+U, with a U of 4 eV on uranium, so the longitudinal modes and the highest frequency are less sure than the rest.", "The optical frequencies at Γ are without the shift of the longitudinal modes.", "The sums over the modes are given whether or not the crystal survives to each temperature, and leave out anharmonicity, thermal expansion and the spins' part.", "An instability between the calculated wavevectors could be missed, as could a weak one to a uniform strain.", "The Debye temperature is that of a Debye spectrum with the same mean frequency, and can lie far from the usual one, which rests on the sound waves.", "The dispersion's lines are in the reciprocal axes of the conventional cell, and run from Γ up to the wave that doubles the primitive cell. A point with * is interpolated, which is least sure for the lowest branches, and can make a real mode imaginary. At ζ = 0 the longitudinal modes have their shift for that direction.", "The vibrations are calculated without spin–orbit coupling, which can shift them with such heavy atoms.", "The remaining notes are on the crystal's structure and ground state.", "The ground state's moments on uranium are the spins alone, without the orbital moments that spin–orbit coupling brings. The real moments on uranium, and their order, may be quite different, or they may vanish.", "In our tests on UO₂, CeO₂ and CeF₃, the gap in r²SCAN+U was about 1 to 3 eV too narrow (against the measured gaps in Chen and Kaltsoyannis, J. Phys. Chem. C 126, 11426, 2022; Lukens et al., Chemical Science, 2023; and Itoh et al., Journal of Luminescence, 2009).", "With spin–orbit coupling a gap in r²SCAN+U is usually too narrow, so it needn't be nearer the real one than the gap without.", "r²SCAN+U can choose the wrong magnetic order, or give one to a crystal that really has none."], "caution": "Some of these results are doubtful; see the notes after them.", "structure": {"cell": {"a": 4.308}, "sites": [["K", "1a", 0, 0, 0], ["U", "1b", 0.5, 0.5, 0.5], ["O", "3c", 0, 0.5, 0.5]], "relaxed_in": "r²SCAN+U (U = 1 eV on uranium)", "starting_structure": "a calculated one from the Materials Project"}, "values": {"has_imaginary_modes": null, "highest_frequency_cm-1": 818, "optical_frequencies_at_gamma_cm-1": [118, 118, 118, 218, 218, 218, 236, 236, 236, 442, 442, 442], "highest_longitudinal_frequency_at_gamma_cm-1": 715, "frequencies_at_zone_boundary_cm-1": {"R": [23, 23, 23, 121, 121, 121, 213, 213, 213, 255, 255, 326, 326, 326, 818], "M": [35, 97, 111, 111, 111, 179, 179, 226, 226, 274, 281, 281, 341, 444, 783], "X": [72, 72, 111, 111, 134, 159, 226, 226, 229, 229, 234, 324, 443, 443, 727]}, "dispersion_cm-1": {"(ζ, 0, 0)": {"ζ = 0": [0, 0, 0, 118, 118, 126, 218, 218, 218, 236, 236, 270, 442, 442, 715], "ζ = 1/8*": [28, 28, 61, 117, 117, 129, 219, 219, 221, 236, 236, 277, 442, 442, 716], "ζ = 1/4*": [52, 52, 108, 114, 114, 138, 221, 221, 226, 234, 234, 296, 441, 441, 720], "ζ = 3/8*": [67, 67, 112, 112, 130, 152, 223, 223, 232, 232, 232, 316, 442, 442, 725], "ζ = 1/2": [72, 72, 111, 111, 134, 159, 226, 226, 229, 229, 234, 324, 443, 443, 727]}, "(ζ, ζ, 0)": {"ζ = 0": [0, 0, 0, 118, 118, 126, 218, 218, 218, 236, 236, 270, 442, 442, 715], "ζ = 1/8*": [40, 53, 78, 116, 123, 125, 209, 219, 229, 235, 237, 284, 428, 441, 725], "ζ = 1/4*": [71, 88, 112, 121, 130, 138, 180, 222, 233, 250, 251, 314, 383, 440, 749], "ζ = 3/8*": [85, 90, 109, 111, 114, 170, 174, 225, 228, 268, 271, 317, 335, 442, 773], "ζ = 1/2": [35, 97, 111, 111, 111, 179, 179, 226, 226, 274, 281, 281, 341, 444, 783]}, "(ζ, ζ, ζ)": {"ζ = 0": [0, 0, 0, 118, 118, 126, 218, 218, 218, 236, 236, 270, 442, 442, 715], "ζ = 1/8*": [60, 60, 90, 121, 121, 122, 203, 219, 219, 245, 245, 290, 427, 427, 734], "ζ = 1/4": [98, 98, 111, 124, 124, 158, 160, 201, 201, 284, 284, 319, 374, 374, 775], "ζ = 3/8*": [81, 81, 89, 115, 118, 118, 200, 205, 205, 296, 296, 316, 316, 328, 808], "ζ = 1/2": [23, 23, 23, 121, 121, 121, 213, 213, 213, 255, 255, 326, 326, 326, 818]}}, "density_of_states": {"bin_width_cm-1": 50, "percent_of_modes": [1, 10, 27, 9, 17, 10, 10, 3, 7, 0, 0, 0, 0, 0, 2, 4, 1]}, "mean_frequency_cm-1": 245, "mean_frequency_by_element_cm-1": {"K": 120, "U": 161, "O": 314}, "debye_temperature_of_the_mean_frequency_K": 470, "widest_gap_cm-1": 271, "branch_groups": [{"branches": 14, "range_cm-1": [0, 444], "kinetic_energy_percent": {"O": 57, "K": 21, "U": 21}}, {"branches": 1, "range_cm-1": [715, 818], "kinetic_energy_percent": {"O": 98}}], "zero_point_energy_meV_per_atom": 45.5, "vibrational_free_energy_meV_per_atom": {"50 K": 45, "100 K": 42, "200 K": 28, "298 K": 4, "600 K": -111, "1000 K": -320}, "vibrational_entropy_J_per_K_mol_atoms": {"50 K": 2.3, "100 K": 8.4, "200 K": 19.5, "298 K": 27.7, "600 K": 43.8, "1000 K": 56.2}, "isochoric_heat_capacity_J_per_K_mol_atoms": {"50 K": 5.3, "100 K": 12.5, "200 K": 19.2, "298 K": 21.7, "600 K": 24.0, "1000 K": 24.6}, "isochoric_specific_heat_at_298_K_J_per_g_K": 0.334, "mean_on_site_force_constant_N_per_m": {"K": 35, "U": 469, "O": 125}, "rms_displacement_along_one_axis_at_298_K_Å": null, "rms_displacement_along_one_axis_at_0_K_Å": null}, "ground_state": {"method": "r²SCAN+U", "program": "dft", "energy_above_hull_meV_per_atom": 0, "magnetic_order": "antiferromagnetic"}, "notes_on_the_results": {"notes": ["The zone's boundary is listed only where a wave doubles the cell. The softest mode there has 100% of its kinetic energy on O. O moves furthest.", "A mode at Γ or on the zone's boundary is too soft, beside the calculation's noise, to be sure of its frequency or that it's real, so the displacements are unsettled and may be far off, and the sums at 50 to 200 K are less sure than the rest.", "The forces are those of its calculated antiferromagnetic order at 0 K."]}, "run_times": {"this_property": ["r²SCAN+U single point (10 atoms, 6×6×6 k-mesh, spin-polarised): 22 s on 4 vCPUs (AMD EPYC).", "r²SCAN+U single point, 11 runs (spin-polarised): from 53 s (10 atoms, 6×6×6 k-mesh) to 2.5 min (20 atoms, 108 k-points) on 16 vCPUs (AMD EPYC), summing to 16 min.", "PBEsol+U single point, 5 runs (10 atoms, spin-polarised): from 4 s (3×3×3 k-mesh, light settings) to 16 s (6×6×6 k-mesh) on 4 vCPUs (AMD EPYC), summing to 39 s.", "PBEsol+U search for the lowest filling of the orbitals, 2 runs (10 atoms, 16 k-points, spin-polarised, light settings): 5 s each on 4 vCPUs (AMD EPYC).", "PBEsol+U relaxation (10 atoms, 4×4×4 k-mesh, spin-polarised, 4 steps): 18 s on 4 vCPUs (AMD EPYC).", "PBEsol+U single point with band energies, 2 runs (10 atoms, 6×6×6 k-mesh, spin-polarised): 13 s (bands at 2 k-points) and 19 s (bands at 32 k-points) on 4 vCPUs (AMD EPYC).", "PBEsol+U DFPT permittivity and Born charges with their ground state (10 atoms, 4×4×4 k-mesh, 4×4×4 k-mesh for the field's response in a reduced basis, 8×8×8 k-mesh for the sum of the electric susceptibility, spin-polarised): 1.7 min on 4 vCPUs (AMD EPYC).", "phonopy, phonon spectrum and thermal properties from given force constants (5 atoms): 2 s on 4 vCPUs (AMD EPYC).", "phonopy, phonon density of states from given force constants (5 atoms): 3 s on 4 vCPUs (AMD EPYC).", "phonopy, phonon dispersion from given force constants (5 atoms): 2 s on 4 vCPUs (AMD EPYC).", "Together these used 4.4 vCPU-hours."]}}